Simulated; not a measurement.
{"formula": "GaS", "space_group": "R3m", "property": "Bader charges", "method": {"name": "r²SCAN+rVV10, with Bader's analysis of the density", "program": "our DFT code", "known_error": "In our tests on over 100 crystals, our DFT code's and VASP's mean charges of an element differed by 0.01 e in the median, and by about 0.3 e at most, in perchlorates, where our DFT code's match a calculation with all the electrons."}, "notes": ["A Bader charge is not an oxidation state: in a salt it's usually smaller, and in an alloy it also counts how the atoms share the space.", "Our own script averages the atoms' charges, and gives any maximum of the density on a bond between two like atoms of a non-metal or metalloid to those atoms.", "The remaining notes are on the crystal's structure and ground state.", "The gap in r²SCAN+rVV10 is typically 20 to 30% too narrow, by our tests."], "structure": {"cell": {"a": 3.58, "c": 23.282}, "sites": [["Ga", "3a", 0, 0, 0], ["Ga", "3a", 0, 0, 0.1047], ["S", "3a", 0, 0, 0.2874], ["S", "3a", 0, 0, 0.484]], "relaxed_in": "r²SCAN+rVV10", "starting_structure": "a calculated one from the Alexandria database"}, "values": {"mean_charges_e": {"Ga": 0.88, "S": -0.88}, "mean_basin_volumes_Å3": {"Ga": 15.5, "S": 27.5}}, "ground_state": {"method": "r²SCAN+rVV10", "program": "our DFT code", "energy_above_hull_meV_per_atom": 0, "magnetic_order": "none"}, "run_times": {"this_property": ["Our DFT code, r²SCAN+rVV10 single point with Bader charges (4 atoms, 512 k-points): 13 s on 4 vCPUs (AMD EPYC)."]}}